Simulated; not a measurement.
{"formula": "Hg2AsP2Cl", "space_group": "C2/c", "property": "orbital make-up of the electronic states", "method": {"name": "r²SCAN, with Löwdin's projections of the states", "program": "our DFT code", "known_error": "In our tests on 61 crystals, our DFT code and VASP agreed within 0.05 eV on a centre and 1 point on a share nine times in ten, but another choice of orbitals often changes a share by 10 to 60% of itself, and typically moves a centre by 0.1 eV, or by 0.3 for an early metal's d and 0.7 for a metal's p."}, "notes": ["Our DFT code projects the states on free atoms' orbitals, made orthogonal by Löwdin's method, and our own script averages over energy, so counts and shares are approximate.", "A shell's centre is the mean energy of the middle 80% of its filled states, over all its element's atoms, and its marks are the means around their 10% and 90% points. Its count includes its share of the bonds, so a formally empty shell has one too.", "Energies are from the valence-band top, and states are counted down to −17 eV. A shell may have gaps between its marks, so its centre is a mean and needn't be a level. Weight in a distant band can pull a mark far out, and the centre too.", "The shares of the highest filled and the lowest empty state are means over any states that are degenerate with them. Those within 0.3 eV can differ, since a flatter band nearby can outweigh that state.", "The rest of the states lies in shells that aren't named, such as most elements' outer s, or in no orbital, as between the atoms. Most metals' empty p shells aren't projected on, so their neighbours' counts and shares take in part of that weight.", "These states are calculated without spin–orbit coupling, which would split Hg 5d.", "The remaining notes are on the crystal's structure and ground state.", "The gap in r²SCAN is typically 20 to 30% too narrow, by our tests."], "structure": {"cell": {"a": 8.058, "b": 9.053, "c": 7.807, "beta": 98.64}, "sites": [["Hg", "8f", 0.2331, 0.1291, 0.1658], ["As", "4e", 0, 0.2952, 0.25], ["P", "8f", 0.1161, 0.4438, 0.4807], ["Cl", "4e", 0, 0.8692, 0.25]], "relaxed_in": "r²SCAN", "starting_structure": "a calculated one, made by putting other elements into a structure from the Materials Project or the Crystallography Open Database and relaxing it with the learned potential PET-OMat"}, "values": {"filled_shells": {"Hg 5d": {"electrons_per_atom": 9.9, "centre_eV": -6.63, "lower_mark_eV": -7.4, "upper_mark_eV": -5.7}, "As 4s": {"electrons_per_atom": 1.7, "centre_eV": -11.35, "lower_mark_eV": -13.8, "upper_mark_eV": -5.2}, "As 4p": {"electrons_per_atom": 3.5, "centre_eV": null, "lower_mark_eV": null, "upper_mark_eV": -1.0}, "P 3p": {"electrons_per_atom": 3.6, "centre_eV": null, "lower_mark_eV": null, "upper_mark_eV": -0.6}, "Cl 3p": {"electrons_per_atom": 5.7, "centre_eV": -2.06, "lower_mark_eV": -4.0, "upper_mark_eV": -1.1}}, "shares_within_0.3_eV_of_the_valence_band_top_percent": {"P 3p": 65, "Cl 3p": 8, "As 4p": 6, "Hg 5d": 3, "As 4s": 1, "the rest": 17}, "shares_within_0.3_eV_of_the_conduction_band_bottom_percent": {"P 3p": 42, "As 4s": 13, "As 4p": 4, "Cl 3p": 3, "Hg 5d": 2, "the rest": 36}, "shares_of_the_highest_filled_state_percent": {"P 3p": 70, "Cl 3p": 5, "As 4p": 4, "Hg 5d": 3, "As 4s": 1, "the rest": 16}, "shares_of_the_lowest_empty_state_percent": {"P 3p": 48, "As 4s": 11, "Hg 5d": 3, "As 4p": 1, "Cl 3p": 1, "the rest": 36}}, "ground_state": {"method": "r²SCAN", "program": "our DFT code", "energy_above_hull_meV_per_atom": 26, "magnetic_order": "none"}, "notes_on_the_results": {"notes": ["Part of As 4p lies far down, among the s bands, which pull its lower mark down to −8.6 eV, and can pull its centre too, which comes out at −3.69 eV, so neither is given as a value.", "Part of P 3p lies far down, among the s bands, which pull its lower mark down to −8.7 eV, and can pull its centre too, which comes out at −3.43 eV, so neither is given as a value."]}, "run_times": {"this_property": ["Our DFT code, r²SCAN single point with density of states (12 atoms, 100 k-points, 700-point k-mesh for the density of states): 39 s on 16 vCPUs (Intel Xeon)."]}}